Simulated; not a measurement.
{"formula": "NdTeCl", "space_group": "P4/nmm", "property": "Bader charges", "method": {"name": "r²SCAN+rVV10, with Bader's analysis of the density", "program": "our DFT code", "known_error": "In our tests on ten compounds of lanthanides with 4f in the core, our DFT code's charge on the lanthanide was 0.03 to 0.08 e higher than VASP's, and no other element's differed by more."}, "notes": ["A Bader charge is not an oxidation state: in a salt it's usually smaller, and in an alloy it also counts how the atoms share the space.", "Our own script averages the atoms' charges, and gives any maximum of the density on a bond between two like atoms of a non-metal or metalloid to those atoms.", "The values leave out spin–orbit coupling.", "The remaining notes are on the crystal's structure and ground state.", "Nd is calculated as trivalent, with its 4f electrons held in the core, so their moment and levels are left out. Its PAW file is pslibrary's, regenerated with an added f projector that was set by agreement with VASP.", "With spin–orbit coupling a gap in r²SCAN+rVV10 is usually too narrow, so it needn't be nearer the real one than the gap without.", "The ground state's values with spin–orbit coupling are our DFT code's without it, plus the changes that VASP finds in r²SCAN, since our DFT code can't add it with our PAW files that hold 4f electrons in the core."], "caution": "The crystal's structure or ground state is in some doubt; see the notes after the results.", "values": {"mean_charges_e": {"Nd": 1.9, "Te": -1.12, "Cl": -0.78}, "mean_basin_volumes_Å3": {"Nd": 19.6, "Te": 38.6, "Cl": 23.0}}, "structure": {"origin_choice": 2, "cell": {"a": 4.453, "c": 8.188}, "sites": [["Nd", "2c", 0.25, 0.25, 0.2393], ["Te", "2c", 0.25, 0.25, 0.6357], ["Cl", "2a", 0.75, 0.25, 0]], "relaxed_in": "r²SCAN+rVV10", "starting_structure": "a calculated one from the Materials Project"}, "ground_state": {"method": "r²SCAN+rVV10", "program": "our DFT code", "energy_above_hull_meV_per_atom": 0, "magnetic_order_without_4f_moments": "none"}, "notes_on_the_results": {"notes": ["The remaining notes are on the crystal's structure and ground state.", "The ground state's band edges weren't searched for again with spin–orbit coupling, so its gap with that may be too wide.", "At its size, the gap in r²SCAN+rVV10 is typically 20 to 40% too narrow, by our tests, and can be under half the real one."]}, "run_times": {"this_property": ["Our DFT code, r²SCAN+rVV10 single point with Bader charges (6 atoms, 216 k-points): 9 s on 4 vCPUs (AMD EPYC)."]}}